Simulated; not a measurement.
{"formula": "NaFeUN3", "space_group": "P2_1/m", "property": "effective masses", "method": {"name": "r²SCAN without spin–orbit coupling or phonons, as the bare bands' conductivity masses, averaged over each edge's carriers at 300 K", "program": "The DFT code and BoltzTraP2 26.3.1"}, "notes": ["A carrier's mass is the harmonic mean over directions.", "The distance to the next band is the least at one k-point, among the states within 0.1 eV of the edge.", "The moments are held in their order, which a real crystal may have lost at 300 K. Another order, even of nearly the same energy, can halve or double a heavy mass.", "Values are capped at 50 mₑ. A heavier mass is only rough, and the interpolation's noise can make it far too light.", "In reality an actinide's 5f bands are much changed by spin–orbit coupling and by correlation, which are left out, so the figures for any edge that is made of them are only a rough guide.", "Coordinates of k are in the reciprocal axes of the conventional cell.", "The remaining notes are on the crystal's structure and ground state.", "A partly filled 5f shell has several states in r²SCAN, and a calculation can end in one that is up to 0.1 eV per atom above the lowest, with another gap and another ranking of the magnetic orders. In our tests against measurement, r²SCAN bound U₂N₃ too strongly, by 0.12 to 0.15 eV per atom, though it had UN's formation energy right.", "The ground state's moments on uranium are the spins alone, without the orbital moments that spin–orbit coupling brings. The real moments on uranium, and their order, may be quite different, or they may vanish.", "r²SCAN puts the filled 5f levels of uranium too high and the empty ones too low, so the real gap may be much wider than r²SCAN's.", "With spin–orbit coupling a gap in r²SCAN is usually too narrow, so it needn't be nearer the real one than the gap without.", "r²SCAN can choose the wrong magnetic order, or give one to a crystal that really has none."], "caution": "Some of these results are doubtful; see the notes after them.", "structure": {"cell": {"a": 6.81, "b": 3.53, "c": 8.495, "beta": 102.21}, "sites": [["Na", "2e", 0.165, 0.25, 0.1508], ["Fe", "2e", 0.0381, 0.25, 0.6125], ["U", "2e", 0.6642, 0.25, 0.1518], ["N", "2e", 0.1285, 0.25, 0.8404], ["N", "2e", 0.5502, 0.25, 0.8848], ["N", "2e", 0.8737, 0.25, 0.4066]], "relaxed_in": "r²SCAN", "starting_structure": "a calculated one from the Alexandria database"}, "values": {"electron_mass_mₑ": 4.7, "electron_masses_by_direction_mₑ": {"along b": 2.0, "at 2° from [101]": 7.8, "at 15° from [10−1]": "over 50"}, "electron_density_of_states_mass_mₑ": 10, "effective_density_of_conduction_states_at_300_K_per_cm3": 8e+20, "conduction_bottom_at": "near k = (0.5, 0.32, 0)", "distance_to_the_next_conduction_band_of_its_spin_eV": 0.06, "hole_mass_mₑ": 14, "hole_masses_by_direction_mₑ": {"along b": 5.3, "at 12° from the normal to the ab plane": 40, "at 12° from a": "over 50"}, "hole_density_of_states_mass_mₑ": 13, "effective_density_of_valence_states_at_300_K_per_cm3": 1.2e+21, "valence_top_at": "zone-boundary point k = (0.5, 0.5, 0)", "distance_to_the_next_valence_band_of_its_spin_eV": 0.49}, "ground_state": {"method": "r²SCAN", "program": "dft", "energy_above_hull_meV_per_atom": 110, "magnetic_order": "antiferromagnetic"}, "notes_on_the_results": {"notes": ["Electrons, whose edge lies at a point near k = (0.5, 0.32, 0): 2.01 mₑ along b, 7.83 at 2° from [101] and 53 at 15° from [10−1], with a harmonic mean of 4.67. Their density-of-states mass, with all bands and valleys, is 10.1 mₑ. At the edge's own wavevector, the next band of its spin lies 0.29 eV higher. Among the states within 0.1 eV of the edge, that vertical distance falls to about 0.06 eV.", "Holes, whose edge lies at the zone-boundary point k = (0.5, 0.5, 0): 5.35 mₑ along b, 39.8 at 12° from the normal to the ab plane and 180 at 12° from a, with a harmonic mean of 13.8. Their density-of-states mass, with all bands and valleys, is 12.8 mₑ. At the edge's own wavevector, the next band of its spin lies 1.04 eV lower. Among the states within 0.1 eV of the edge, that vertical distance falls to about 0.49 eV.", "HSE06 puts the conduction bottom at Γ, so the electrons' masses may differ from these.", "The gap of these bands, 0.51 eV, is well under HSE06's, 2.28, so their edges may be other states than the real ones, or have other shapes.", "The real crystal may be a metal, without these band edges."], "on_the_method": {"known_error": "We have no test on magnets or on bands as narrow as its electrons' and holes', whose masses depend strongly on the functional, and whose real carriers often hop as small polarons."}}, "run_times": {"this_property": ["r²SCAN single point with band energies, 6 runs (12 atoms, 210 k-points, spin-polarised): from 38 s (bands at 1 k-point) to 83 s (bands at 320 k-points) on 16 vCPUs (Intel Xeon), summing to 5.3 min.", "BoltzTraP2, band interpolation and Boltzmann transport (12 atoms, 10 bands, 604 irreducible k-points): 11 s on 4 vCPUs (AMD EPYC).", "Together these used 86 vCPU-minutes."]}}